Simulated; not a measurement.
{"property": "binding of a point defect to a dislocation", "host": "ZnS", "host_structure": "zinc-blende", "dislocation": "30° Shockley partial", "burgers_vector": "1/6⟨112⟩, 2.20 Å long", "line": "⟨110⟩", "glide_plane": "{111}", "core": "S core", "form": "glide set, unreconstructed", "defect": "interstitial Cl", "series": ["Interstitials at the 30° Shockley partial (S core) in ZnS, by defect", "Interstitial Cl at the dislocations of ZnS, by dislocation"], "definition": "The defect's energy in the perfect crystal less that at its best place found at the core, each over the same cell without it, so that a positive value means attraction. The defect is defined by the atoms added and removed, and may take any shape. The main value has the Fermi level at the middle of each method's own gap, and on each side the charge that HSE06 makes stable there, among those found. The cores' own bands keep their filling.", "cell": "A periodic cell of 576 atoms, 15.2 Å long along the line, has two straight dislocations of opposite sign, joined by a ribbon of intrinsic stacking fault. Each lies 18 Å from the nearest other, and the cell was strained to cancel its mean stress, except along the line. The two cores are chemically unlike, and can carry opposite charges, which shifts each one's electrostatic potential. One dislocation takes the defect.", "method": "Plane-wave PAW DFT in our DFT code, at 0 K, with no vibrations or spin–orbit coupling. Every run has a cutoff of 330 eV (the middle of its fade, and below the program's default for many elements) and Gaussian smearing of 0.01 eV. r²SCAN relaxed the structures, at its own lattice. The values in HSE06 and a dielectric-dependent r²SCAN hybrid (18.4% exact exchange, which is 1/ε∞ in r²SCAN) are single points on those. Each supercell's energy follows our DFT code's search for lower electronic states, magnetic ones included. The reference is a perfect supercell of 576 atoms with the same length along the line. Forces are under 0.02 eV/Å, at the k-point (¼, ¼, ¼). Charged cells have Kumagai and Oba's correction, with r²SCAN's static permittivity (a mean of 8.5), and the two cells are aligned by the potential at the atoms farthest from the cores. A charge counts only where our own test finds its carriers bound to the defect, and not spread through the cell or along a core. A carrier that only a hybrid's own relaxation would trap is missed.", "search": "At the core the learned potential PET-MAD made 96 relaxations, from unlike hollows and other places and from random leaps. At each charge of the main search another learned potential relaxed 76 starts. DFT relaxed 25 structures: the lowest of those, and at other charges its own lowest and some with a bond opened. The perfect crystal was searched likewise, with 16 in DFT.", "known_errors": "This kind of calculation missed its small check against measurements. In Si, r²SCAN binds neutral O 44% and neutral B 90% more strongly than measured, and neutral Au 53% more weakly, though measurements average over sites. A weaker check of sites, mostly against images of nitride alloys, passed with 9 of 10: in eight cases in GaN, AlN and diamond (four from one experiment) r²SCAN puts the solute on the observed side of the core, as its size alone would, and in GaN it picks the dislocation that gathers more Al, but not the one that gathers more Mg. Binding energies in other hosts, and the charge levels, are unchecked. In 15 repeats, a cell with 1.8 times the atoms changed r²SCAN's binding by 0.025 eV (3%) on average, and by up to 0.08 eV (20%) for a charged dopant in GaAs. In 5, a longer line changed it by 0.016 eV (1%) on average. In 29 random cases, two searches from different seeds, one twice as wide and neither with exchanges of atoms, gave main values within 0.05 eV in 25. For a vacancy and an interstitial in SiC they differed by 0.6 and 0.7 eV (19 and 66%). In 6 cases the energy at some charge differed by over 0.1 eV, so the other charges and the levels are less sure. On 67 bindings in 14 semiconductors, r²SCAN in VASP differed by 0.024 eV (2%) on average, and at most by 0.18 eV (43%), for Cu in InP. That leaves out five in which VASP ended in another spin state, and those in which it gave no value. In 58 tests of r²SCAN, PBEsol and RPBE on small cells, these settings gave forces within 0.5% of those at 600 eV with the default cores.", "doubts": ["A charged defect's binding here includes the electrostatic potential of a charged line, which depends on the distance to the other core, and in a real crystal on its screening.", "Some of these results are doubtful; see the notes after them."], "charge": {"at_the_core": 1, "in_the_perfect_crystal": 1}, "binding_energy_eV": {"r²SCAN": 2.64, "HSE06": 2.75, "dielectric-dependent r²SCAN hybrid": 2.71}, "agreement": "All find attraction. They span 0.11 eV, or 4% of their mean size.", "by_charge": {"+3": {"r²SCAN at the core": "2 Zn + 2 S at 2.53–2.93 Å, 0.0 μB, but not stable while the clean core is neutral, so the core itself may hold these carriers", "r²SCAN in the perfect crystal": "leaves holes in a band"}, "+2": {"r²SCAN at the core": "2 Zn + 1 S at 2.34–2.88 Å, 1.0 μB, but not stable while the clean core is neutral, so the core itself may hold these carriers", "r²SCAN in the perfect crystal": "leaves holes in a band"}, "+1": {"r²SCAN at the core": "2 Zn + 1 S at 2.31–2.72 Å, 0.0 μB", "r²SCAN in the perfect crystal": "3 Zn + 1 S at 2.39–2.74 Å, 0.0 μB", "binding_eV": {"r²SCAN": 2.64, "HSE06": 2.75}}, "0": {"r²SCAN at the core": "3 Zn + 1 S at 2.44–2.95 Å, 1.0 μB", "r²SCAN in the perfect crystal": "2 Zn + 1 S at 2.24–2.53 Å, 1.0 μB", "binding_eV": {"r²SCAN": 1.83}}, "−1": {"r²SCAN at the core": "3 Zn + 2 S at 2.38–2.95 Å, 0.0 μB", "r²SCAN in the perfect crystal": "4 Zn + 5 S at 2.36–2.94 Å, 0.0 μB", "binding_eV": {"r²SCAN": 1.05, "HSE06": 1.01}}, "−2": {"r²SCAN at the core": "changes the other dislocation's bonds, probably by passing carriers to it", "r²SCAN in the perfect crystal": "not calculated"}}, "charge_levels": {"about": "Transitions between the charges that count, in eV above the perfect crystal's valence edge, so with no shallow, hydrogen-like ones. HSE06 has only the charges that r²SCAN makes stable, or nearly so, in or near its gap, at the core or in the crystal. The core's are given only within the window in which the clean core stays neutral, as judged by the clean array's bands and by opening or forming a bond to trap two carriers, with like trials of one.", "r²SCAN": {"crystal's_gap": 2.71, "in_the_perfect_crystal": {"+1/−1": 1.46}, "window": [0.99, 2.47], "at_the_core": {"+1/−1": 2.26}, "binding_eV_with_the_Fermi_level_at_the_window's_ends": [2.64, 1.05]}, "HSE06": {"crystal's_gap": 3.38, "in_the_perfect_crystal": {"+1/−1": 1.96}, "window": [1.42, 3.14], "at_the_core": {"+1/−1": 2.83}, "binding_eV_with_the_Fermi_level_at_the_window's_ends": [2.75, 1.01]}}, "by_place": {"about": "r²SCAN's binding at each unlike place that it relaxed, with the charge −1 there and in the perfect crystal. It leaves out 3 where the defect didn't hold that charge or the other dislocation changed, which may be lower.", "columns": ["x from the core's middle (Å)", "y", "the clean site's volume (% over the crystal's)", "nearest atoms", "binding (eV)"], "rows": [[0.3, 1.4, 3.4, "3 Zn + 2 S at 2.38–2.95 Å", 1.05], [-3.0, 1.4, 1.0, "4 Zn + 2 S at 2.38–2.94 Å", 0.97]]}, "structures_in_r²SCAN": {"about": "Of the main states. Atoms are given in Å from the guest, with z along the line, and at the core y normal to {111}. The crystal's nearest neighbours are 2.33 Å apart. An interstitial's clean site is the six nearest atoms of the clean cell. A Löwdin charge depends on its basis, and suits only a comparison of the two places.", "clean_core": {"period_ang": 3.81, "in_7.62_ang_of_line": {"rings_of_3_4_5_or_7_atoms": {}, "atoms_without_their_four_usual_neighbours": {"S bonded to 3 Zn": 2}}, "shortest_and_longest_bonds_ang": {"Zn–S": [2.24, 2.51]}, "least_and_greatest_bond_angle_deg": [86, 135]}, "at_the_core": {"ang_from_the_core's_middle": 0.2, "side": "level with its middle", "clean_site's_Voronoi_volume_percent_over_the_crystal's": 3.0, "electron's_potential_energy_at_the_clean_site_over_the_far_atoms'_eV": 0.99, "nearest_atoms": "2 Zn + 1 S at 2.31–2.72 Å", "host_atoms_that_moved_over_0.3_bonds": 5, "Lowdin_charge_e": -0.6, "moment_added_to_the_cell_muB": 0.0, "charge_correction_eV": 0.09, "atoms": ["Cl 0.00 0.00 0.00", "Zn -1.99 0.87 -0.80", "Zn 0.25 -2.24 -1.40", "S 0.26 -0.10 -2.70", "Zn 2.14 0.74 1.96", "Zn 2.31 0.75 -1.97", "S 0.29 0.01 3.17", "S -3.06 0.07 1.11", "S 3.30 0.01 0.06", "S 1.27 -3.05 0.61", "Zn 0.27 -2.26 2.63", "S -1.56 3.16 -0.60", "Zn -1.82 0.84 2.97", "S -1.93 -3.05 -1.07", "Zn -3.01 -2.25 0.87", "Zn 0.74 3.78 -0.34", "S 1.90 3.08 1.61", "S -2.99 0.06 -2.76", "Zn 3.46 -2.31 0.37"]}, "in_the_perfect_crystal": {"nearest_atoms": "3 Zn + 1 S at 2.39–2.74 Å", "host_atoms_that_moved_over_0.3_bonds": 2, "Lowdin_charge_e": -0.6, "moment_added_to_the_cell_muB": 0.0, "charge_correction_eV": 0.08, "atoms": ["Cl 0.00 0.00 0.00", "Zn -0.78 0.98 2.04", "Zn -0.64 0.90 -2.24", "Zn 0.56 -2.45 -0.21", "S 2.40 0.02 -1.32", "Zn 3.06 1.29 0.33", "S -2.87 0.09 1.81", "S -2.79 0.08 -2.08", "S -1.67 -3.05 -0.17", "S 0.56 0.11 3.69", "S -0.56 3.25 1.79", "S -0.53 3.19 -2.03", "S 1.66 -2.99 1.73", "Zn -2.76 -2.25 1.75", "Zn -3.87 0.88 -0.16", "S 0.54 0.06 -4.05", "S 1.66 -3.10 -2.14", "Zn -2.76 -2.26 -2.09"]}}, "notes_on_the_results": {"doubts": ["Atoms over two bonds from the defect moved by up to 1.1 Å, so the core has shifted or been rebuilt, and the value holds for one defect in each 15 Å of line."]}, "run_times": ["r²SCAN relaxation of the host alone in the dipole's cell, with a search for lower electronic states, in our DFT code (576 atoms): 43 s on one H100.", "a search of a defect's sites and shapes, with the learned potential PET-MAD, 2 runs (576 atoms): 471 to 671 s each on 16 vCPUs (AMD EPYC 9755).", "r²SCAN relaxation of the defect in the dipole's cell, with a search for lower electronic states, in our DFT code, 25 runs (577 atoms): 40 to 327 s each on one H100.", "relaxations with a learned potential, and not DFT, 13 runs (577 atoms): 9 to 31 s each on one shared H100.", "r²SCAN relaxation of the host after the guest has left, in the dipole's cell, with a search for lower electronic states, in our DFT code, 12 runs (576 atoms): 44 to 73 s each on one H100.", "HSE06 single point of the defect in the dipole's cell, with a search for lower electronic states, in our DFT code, 3 runs (577 atoms): 88 to 94 s each on one H100.", "HSE06 single point of the host alone in the dipole's cell, with a search for lower electronic states, in our DFT code (576 atoms): 93 s on one H100.", "r²SCAN relaxation of carriers that the clean core traps, in the dipole's cell, with a search for lower electronic states, in our DFT code, 7 runs (576 atoms): 48 to 412 s each on one H100.", "HSE06 single point of carriers that the clean core traps, in the dipole's cell, with a search for lower electronic states, in our DFT code, 3 runs (576 atoms): 89 to 92 s each on one H100.", "dielectric-dependent r²SCAN hybrid single point of the defect in the dipole's cell, with a search for lower electronic states, in our DFT code (577 atoms): 125 s on one H100.", "dielectric-dependent r²SCAN hybrid single point of the host alone in the dipole's cell, with a search for lower electronic states, in our DFT code (576 atoms): 127 s on one H100.", "r²SCAN relaxation of the host alone in the perfect supercell, with a search for lower electronic states, in our DFT code (576 atoms): 36 s on one H100.", "r²SCAN relaxation of the defect in the perfect supercell, with a search for lower electronic states, in our DFT code, 16 runs (577 atoms): 40 to 200 s each on one H100.", "HSE06 single point of the defect in the perfect supercell, with a search for lower electronic states, in our DFT code, 2 runs (577 atoms): 88 to 89 s each on one H100.", "HSE06 single point of the host alone in the perfect supercell, with a search for lower electronic states, in our DFT code (576 atoms): 92 s on one H100.", "dielectric-dependent r²SCAN hybrid single point of the defect in the perfect supercell, with a search for lower electronic states, in our DFT code (577 atoms): 127 s on one H100.", "dielectric-dependent r²SCAN hybrid single point of the host alone in the perfect supercell, with a search for lower electronic states, in our DFT code (576 atoms): 130 s on one H100."]}